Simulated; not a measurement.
{"formula": "La4Cu3MoO12", "space_group": "P2_1/m", "property": "band gap", "method": {"name": "HSE06, without phonons or spin–orbit coupling", "program": "dft", "known_error": "In our tests on nine magnetic oxides of copper, HSE06's gap was always wider than the measured one, by 1.4 eV on average."}, "notes": ["Excitations within a partly filled d shell can absorb light far below this gap.", "Coordinates of k are in the reciprocal axes of the conventional cell.", "The remaining notes are on the crystal's structure and ground state.", "r²SCAN can choose the wrong magnetic order, or give one to a crystal that really has none."], "caution": "The crystal's structure or ground state is in some doubt; see the notes after the results.", "values": {"band_gap_eV": 3.0, "gap_type": "direct", "valence_top_at": "zone-boundary point k = (0.5, 0.5, 0)", "conduction_bottom_at": "zone-boundary point k = (0.5, 0.5, 0)", "least_direct_gap_eV": 3.0, "sizes_of_the_largest_moments_within_atomic_spheres_μB": {"Cu": 0.68, "O": 0.13}}, "structure": {"cell": {"a": 6.904, "b": 10.875, "c": 7.952, "beta": 90.02}, "sites": [["La", "4f", 0.2384, 0.0008, 0.1304], ["La", "4f", 0.2498, 0.5033, 0.6202], ["Cu", "2e", 0.1093, 0.25, 0.8376], ["Cu", "2e", 0.1104, 0.25, 0.4139], ["Cu", "2e", 0.5403, 0.25, 0.6335], ["Mo", "2e", 0.5816, 0.25, 0.1214], ["O", "2e", 0.2577, 0.25, 0.6259], ["O", "2e", 0.3175, 0.25, 0.1237], ["O", "2e", 0.7132, 0.25, 0.3192], ["O", "2e", 0.7132, 0.25, 0.9233], ["O", "4f", 0.0823, 0.0839, 0.8714], ["O", "4f", 0.0844, 0.0851, 0.3787], ["O", "4f", 0.4155, 0.5847, 0.3727], ["O", "4f", 0.4181, 0.5752, 0.8778]], "relaxed_in": "r²SCAN", "starting_structure": "a measured one from the Crystallography Open Database"}, "ground_state": {"method": "r²SCAN", "program": "dft", "energy_above_hull_meV_per_atom": 21, "band_gap_eV": 0.94, "magnetic_order": "antiferromagnetic", "kind_of_order_is_decided_in_this_method": false}, "notes_on_the_results": {"notes": ["The conduction bands are as low at the zone-boundary point k = (0.5, 0, 0), to within 0.01 eV.", "The remaining notes are on the crystal's structure and ground state.", "The crystal's relaxation began in space group Pm with 40 atoms in the primitive cell, and ended within 0.03 Å of the higher symmetry of space group P2_1/m.", "The magnetic order is undecided, since the lowest states are too close to rank with confidence.", "A non-collinear magnetic order, of which none was calculated, is likely to be lower."]}, "run_times": {"this_property": ["HSE06 single point with band energies (40 atoms, 12 k-points, bands at 6 k-points, spin-polarised): 2.2 min on 32 vCPUs (AMD EPYC)."]}}